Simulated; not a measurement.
{"formula": "Ni4ZnGa", "space_group": "C2/m", "property": "plasma frequency and Fermi velocity", "method": {"name": "r²SCAN", "program": "The DFT code and BoltzTraP2 26.3.1", "known_error": "In our tests on 28 metals, its plasma frequencies missed the measured ones by 13% in the median and were mostly too high, most of all in the magnets Fe and FeSn, at 1.7 and 2.6 times the measured."}, "notes": ["BoltzTraP2 interpolated the bands from 908 irreducible k-points. The sums over the Fermi surface are at 300 K, without spin–orbit coupling. The plasma frequency is Drude's, unscreened. All electrons are taken to have one mean free path λ, which isn't calculated. Correlations that make electrons heavier are left out."], "structure": {"cell": {"a": 8.375, "b": 2.596, "c": 6.806, "beta": 113.93}, "sites": [["Ni", "4i", 0.3319, 0, 0.1678], ["Ni", "4i", 0.3353, 0, 0.6657], ["Zn", "2a", 0, 0, 0], ["Ga", "2c", 0, 0, 0.5]], "relaxed_in": "r²SCAN", "starting_structure": "a calculated one from the Alexandria database"}, "values": {"plasma_frequency_eV": 5.22, "rms_fermi_velocity_1e5_m_per_s": 4.32, "resistivity_times_mean_free_path_1e-16_ohm_m2": 8.13, "lowest_plasma_frequency_eV": 4.9, "highest_plasma_frequency_eV": 5.39, "resistivity_times_mean_free_path_along_best_axis_1e-16_ohm_m2": 7.23, "resistivity_times_mean_free_path_along_worst_axis_1e-16_ohm_m2": 9.54}, "ground_state": {"method": "r²SCAN", "program": "dft", "energy_above_hull_meV_per_atom": 86, "magnetic_order": "none"}, "notes_on_the_results": {"notes": ["The plasma frequency is 5.39 eV along b, 5.35 at 4° from the normal to the bc plane and 4.90 at 4° from c, with a root mean square of 5.22. On their own k-mesh, these sums have 0.63 states per eV and atom at the Fermi level.", "The resistivity times λ is 7.23 × 10⁻¹⁶ Ω m² along b, 7.93 normal to the bc plane and 9.54 along c, with a harmonic mean of 8.13."]}, "run_times": {"this_property": ["r²SCAN single point with band energies, 2 runs (6 atoms, 735 k-points): 22 s (bands at 320 k-points) and 35 s (bands at 314 k-points) on 4 vCPUs (Intel Xeon).", "r²SCAN single point with band energies (6 atoms, 735 k-points, bands at 908 k-points): 8 s on 16 vCPUs (AMD EPYC).", "BoltzTraP2, band interpolation and Boltzmann transport, 2 runs (6 atoms, 8 bands): 17 s (314 irreducible k-points) and 23 s (908 irreducible k-points) on 4 vCPUs (Intel Xeon).", "Together these used 8.6 vCPU-minutes."]}}